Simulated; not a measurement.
{"formula": "ScNiPtSn", "space_group": "F-43m", "property": "Bader charges", "method": {"name": "r²SCAN, with Bader's analysis of the density", "program": "our DFT code", "known_error": "In our tests on over 100 crystals, our DFT code's and VASP's mean charges of an element differed by 0.01 e in the median, and by about 0.3 e at most, in perchlorates, where our DFT code's match a calculation with all the electrons."}, "notes": ["A Bader charge is not an oxidation state: in a salt it's usually smaller, and in an alloy it also counts how the atoms share the space.", "Our own script averages the atoms' charges, and gives any maximum of the density on a bond between two like atoms of a non-metal or metalloid to those atoms.", "Electrons between the atoms, as in an electride, count as an atom's unless the density has a maximum there.", "The values leave out spin–orbit coupling."], "structure": {"cell": {"a": 6.409}, "sites": [["Sc", "4a", 0, 0, 0], ["Ni", "4c", 0.25, 0.25, 0.25], ["Pt", "4d", 0.75, 0.75, 0.75], ["Sn", "4b", 0.5, 0.5, 0.5]], "relaxed_in": "r²SCAN", "starting_structure": "a calculated one from the Open Quantum Materials Database"}, "values": {"mean_charges_e": {"Sc": 1.6, "Ni": -0.43, "Pt": -1.51, "Sn": 0.34}, "mean_basin_volumes_Å3": {"Sc": 10.1, "Ni": 14.9, "Pt": 22.8, "Sn": 18.1}}, "ground_state": {"method": "r²SCAN", "program": "our DFT code", "energy_above_hull_meV_per_atom": 96, "magnetic_order": "none"}, "run_times": {"this_property": ["Our DFT code, r²SCAN single point with Bader charges (4 atoms, 15×15×15 k-mesh): 17 s on 4 vCPUs (AMD EPYC)."]}}